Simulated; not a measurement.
{"step": "Al(CH3)2Cl* → Al(CH3)2* + Cl*", "covered_by": "Al*, 4 in the cell, or 3.9 a nm²", "face": "IrAl(110)", "about": "Part of a network of reactions for the thermal atomic layer deposition of IrAl on itself. The slab was cut from the crystal at rev-vdW-DF2's lattice (a = 3.006 Å), and is 6.5 Å thick, with its lowest 50% of atoms held and Al and Ir outermost. In rev-vdW-DF2 it had the lowest surface energy, by only 1 to 3%, of 8 endings of 5 low-index faces that aren't polar, each in its smallest cell, at chemical potentials midway between those of the film's equilibria with its two neighbouring solids. In rev-vdW-DF2's tests of this slab with Cl, CO and an adatom, a finer k-mesh than the energies' moved an energy of adsorption by up to 0.04 eV (2.2%), a wider cell (where the site was the same) by 0.02 eV (1.0%), and more held layers by 0.08 eV (4.1%), where the percentages are of those energies' mean size.", "method": "Plane-wave PAW DFT in our DFT code. rev-vdW-DF2 made the structures and vibrations, from starts that learned potentials proposed, and r²SCAN+rVV10, optB88-vdW and RPBE are single points on those structures. optB88-vdW is close kin to rev-vdW-DF2, so their agreement shows little. RPBE has no dispersion, so it binds large fragments too weakly, to the slab and to each other. A star marks what is adsorbed. Energies are electronic, with no zero-point energy unless they say so. PET-MAD ran with D3 dispersion. The slab is Al32Ir32, with its lowest 32 atoms held, in a cell of 1.02 nm² by 27.5 Å, with a dipole correction. Its k-mesh is 2×2 shifted for structures and 3×3 for energies, which are extrapolated from a Gaussian smearing of 0.2 eV. Each energy had a search for lower electronic states. rev-vdW-DF2's also tested for a magnet, and the other methods have spin only where it found one. In a bond or a structure the slab's atoms are marked (s) and the layer's (l), and z is from the slab's highest atom under the layer alone. Atoms count as bonded within 1.22 times the sum of their covalent radii plus 0.1 Å, and hollows of different stacking aren't told apart. Wavenumbers are with the slab held still, so by the reduced mass the stretch of a bond to one of its atoms is too low, by up to about half where that atom is much the lighter. The layer is held still too, so the stretch of a heavy atom's bond to one of its light atoms can be several times too low. The layer serves as the surface. Its atoms stay near their places in the lowest arrangement found in which all touch the slab, and none of the slab's moves by over about 1.8 Å. Each energy is taken against that layer alone. Whatever the equation names is added to the whole layer. Whether such a layer would form, or last at a process's temperature, isn't tested here. Each reactant and product is at its lowest found, in a cell of its own with the whole layer.", "the_layer_alone_in_rev-vdW-DF2": {"copies_by_their_bonds": {"Al to 2 Al and 2 Ir": 4}}, "search": "The learned potential PET-MAD began 18 scans and 40 guesses with the bonds half made, and refined the lowest. DFT tried 2 of its lowest paths, and a lower one may exist. Moves between sites are taken to be faster than the step.", "known_errors": ["Against 15 barriers of small molecules on Ru, Rh, Ir and NiAl, derived from measurements (three are those of functionals that match molecular beams, one of them RPBE), the mean absolute error was 0.41 eV (46% of the mean size) in rev-vdW-DF2, 0.50 (55%) in r²SCAN+rVV10, 0.35 (39%) in optB88-vdW and 0.16 (18%) in RPBE. On average rev-vdW-DF2 put the 7 from the gas 0.56 eV (77%) too low, the 5 splittings on the surface 0.29 eV (31%) too low and the 3 recombinations 0.28 eV (22%) too high. In rev-vdW-DF2, 29 differences between them of over 0.2 eV (0.87 on average) were 58% off, and 86% had the right sign. So rev-vdW-DF2 missed our pass mark (0.2 eV and 25%, with differences under 50% off and 85% right in sign). RPBE met it. Trends between faces are barely tested. No measured case had a halogen, a precursor or a large ligand, or was on Mo or a silicide.", "In all 26 whole reactions that were checked against tabulated enthalpies (of metal halides, carbonyls and RuO₄), all four methods put the way from the gaseous precursor to the film too far uphill, by a mean 1.6 to 1.9 eV a molecule (47% to 57% of the mean size). Their spread doesn't show this error, and how it's shared among the steps is unknown.", "That check is of clean faces. Among spectators only two values were checked, water's binding among O on Ru and CO's barrier to burning among O on Rh (with 0.44 of a layer, against the measured 0.5), and the mean absolute error was 0.18 eV (20% of the mean size) in rev-vdW-DF2, 0.33 (37%) in r²SCAN+rVV10, 0.18 (21%) in optB88-vdW and 0.27 (30%) in RPBE. These are too few for a pass.", "A lower arrangement may exist. A fragment that is no step's reactant has seldom had such a start.", "Of 161 random states and tops on covered faces, a search twice as long from another seed found one lower by over 0.1 eV for 29 (18%), by 1.12 eV at most, and only a higher one for 25. It found one for 1 of the 2 that had none.", "In 14 random cases with no spin in the narrower cells, VASP's r²SCAN+rVV10 gave the saddles' heights over their two ends within 0.008 eV of this program's on average (1.0% of their mean size), and 0.04 eV at worst."], "outcome": "The top is a saddle that was converged on DFT's forces, with a negative curvature along its mode. DFT relaxations from its two sides gave the structures before and after it. Those could stop at 0.05 eV/Å, so either may be a shelf and no true minimum.", "top_above_the_reactants_eV": {"covered": {"rev-vdW-DF2": 0.37, "r²SCAN+rVV10": 0.42, "optB88-vdW": 0.38, "RPBE": 0.28, "range": "0.14 eV, 39% of their mean size (0.05 eV without RPBE)"}, "clean": {"r²SCAN+rVV10": 0.5, "optB88-vdW": 0.56, "RPBE": 0.47}}, "top_above_the_free_molecule_eV": {"covered": {"rev-vdW-DF2": -1.36, "r²SCAN+rVV10": -1.56, "optB88-vdW": -1.44, "RPBE": -1.01, "range": "0.55 eV, 41% of their mean size (0.20 eV without RPBE)", "signs": "agree"}, "clean": {"r²SCAN+rVV10": -1.7, "optB88-vdW": -1.31, "RPBE": -0.4}}, "rise_of_the_top_from_the_clean_face_eV": {"r²SCAN+rVV10": 0.14, "optB88-vdW": -0.13, "RPBE": -0.61, "signs": "differ"}, "rates": {"about": "By transition-state theory, at kT/h over the highest in free energy of the top and the two sides, with no tunnelling, diffusion or count of equivalent paths. Where two fragments meet, a constant is per site, and is to be multiplied by both coverages. The adsorbate's atoms vibrate harmonically on a rigid slab, with imaginary modes and those under 50 cm⁻¹ raised to that, which understates the entropy of what is loosely bound. They leave out the layer's own vibrations and the entropy of its arrangements. The products apart have no energy here, so no rise to them is counted.", "°C": [200, 300, 400], "forward": {"rev-vdW-DF2_zero_point_change_to_the_top_eV": -0.02, "rev-vdW-DF2_prefactor_over_the_top_at_300_°C_per_s": "1.5e+13", "log10_rate_constant_per_s": {"rev-vdW-DF2": [9.4, 10.1, 10.6], "r²SCAN+rVV10": [8.9, 9.7, 10.2], "optB88-vdW": [9.3, 10.0, 10.5], "RPBE": [10.4, 10.9, 11.3], "range": [1.5, 1.2, 1.1], "range_without_RPBE": [0.5, 0.4, 0.4]}}, "from_the_gas": {"about": "Of an ideal gas that is trapped at every collision, and then either leaves or takes this step, on 15 sites a nm².", "collisions_per_site_and_s_at_10_Pa": [8400.0, 7600.0, 7000.0], "log10_chance_per_collision": {"rev-vdW-DF2": [0.0, 0.0, 0.0], "r²SCAN+rVV10": [0.0, 0.0, 0.0], "optB88-vdW": [0.0, 0.0, 0.0], "RPBE": [0.0, 0.0, 0.0], "range": [0.0, 0.0, 0.0], "range_without_RPBE": [0.0, 0.0, 0.0]}}}, "in_rev-vdW-DF2": {"apart": {"Al(CH3)2Cl*": "Al to 1 Al; Cl to 1 Al", "Al(CH3)2*": "Al to 4 Al and 2 Ir"}, "along_the_path": {"before": {"eV_against_the_top_on_the_structures_mesh": -0.35, "parting_Al1–Cl10_Å": 2.61, "bonded": "Al to 1 Al; Cl to 1 Al"}, "top": {"eV_against_the_top_on_the_structures_mesh": 0.0, "parting_Al1–Cl10_Å": 5.38, "bonded": "Al to 1 Al; Cl to 1 Al"}, "after": {"eV_against_the_top_on_the_structures_mesh": -0.13, "parting_Al1–Cl10_Å": 5.49, "bonded": "Al to 1 Al; C to 1 Al; Cl to 2 Al"}}, "at_the_top": {"bonds_to_the_slab_Å": {"Al1–Al(l)": [2.6], "Cl10–Al(l)": [2.23]}, "own_bonds_Å": {"Al1–C2": 1.97, "Al1–C6": 1.98}, "bader_charge_e": "not given, as its basins were doubtful", "work_function_eV": {"the_layer_alone": 4.16, "with_it": 4.23}, "wavenumbers_cm-1": "23i 17i 24 42 45 71 87 103 120 158 226 247 529 557 583 607 662 717 1169 1177 1387 1394 1397 1406 2908 2920 2975 2986 2992 3016"}}, "notes": ["On the clean face, the Al–Cl distance is already 3.08 Å in the minimum before the saddle, which is past what counts as a bond."], "doubts": ["Some of these results are doubtful; see the notes after them."], "notes_on_the_results": {"doubts": ["On PET-MAD 70 of 112 starts of Al(CH3)2Cl* broke up, so it may split as it lands. Its state is only the lowest that stayed whole."]}, "run_times": ["a search for a fragment's layers with the learned potential PET-MAD (84 atoms): 885 s on 16 vCPUs (AMD EPYC).", "anneals by molecular dynamics, and relaxations with a learned potential, and not DFT (68 atoms): 103 s on one shared H100.", "relaxations with a learned potential, and not DFT (68 atoms): 1 s on one shared H100.", "rev-vdW-DF2 relaxation of a slab in our DFT code, 5 runs (68 atoms): 38 to 65 s each on 16 vCPUs (AMD EPYC, Intel Xeon).", "rev-vdW-DF2 single point on a slab in our DFT code, with a search for lower electronic states, 4 runs (68 to 78 atoms): 19 to 231 s each on 16 vCPUs (AMD EPYC).", "a search for a fragment's poses with the learned potential PET-MAD (78 atoms): 638 s on 16 vCPUs (AMD EPYC).", "a search for a step's saddles with the learned potential PET-MAD (78 atoms): 1,021 s on 16 vCPUs (AMD EPYC).", "rev-vdW-DF2 search for a saddle and its ends in our DFT code, with the learned potential PET-MAD choosing the steps (78 atoms): 2,097 s on 16 vCPUs (Intel Xeon).", "r²SCAN+rVV10 single point on a slab in our DFT code, with a search for lower electronic states, 2 runs (68 to 78 atoms): 163 to 210 s each on 16 vCPUs (Intel Xeon).", "optB88-vdW single point on a slab in our DFT code, with a search for lower electronic states, 2 runs (68 to 78 atoms): 30 to 38 s each on 16 vCPUs (AMD EPYC).", "RPBE single point on a slab in our DFT code, with a search for lower electronic states, 2 runs (68 to 78 atoms): 29 to 40 s each on 16 vCPUs (AMD EPYC, Intel Xeon).", "rev-vdW-DF2 force constants of an adsorbate by finite differences in our DFT code, 2 runs (78 atoms): 857 to 900 s each on 16 vCPUs (Intel Xeon)."]}